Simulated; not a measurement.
{"formula": "NaBa3Y3Si6O20", "space_group": "Ama2", "property": "spin–orbit splittings at the band edges", "method": {"name": "r²SCAN with spin–orbit coupling", "program": "dft", "known_error": "In our tests on 11 semiconductors with no atom heavier than tellurium, r²SCAN's split-off energies were typically 5% under the measured ones (in Carrier and Wei, arXiv:cond-mat/0403409), while its gaps are usually too narrow, and its spin splittings have had only one test against measurement (Sakano et al., arXiv:1205.3005)."}, "notes": ["The bands, and so the gap, were made self-consistent with spin–orbit coupling, with no atom moved.", "Coordinates of k are in the reciprocal axes of the conventional cell.", "The remaining notes are on the crystal's structure and ground state.", "The gap in r²SCAN is typically 20 to 30% too narrow, by our tests."], "structure": {"cell": {"a": 14.692, "b": 23.703, "c": 5.516}, "sites": [["Na", "4b", 0.25, 0.1113, -0.003], ["Ba", "4b", 0.25, 0.4199, 0.0658], ["Ba", "8c", 0.1135, 0.2567, 0.0655], ["Y", "4a", 0, 0, 0.6379], ["Y", "8c", 0.0305, 0.3905, 0.6417], ["Si", "4b", 0.25, 0.1894, 0.5463], ["Si", "4b", 0.25, 0.3214, 0.5949], ["Si", "8c", 0.0565, 0.1495, 0.6019], ["Si", "8c", 0.1384, 0.0003, 0.0762], ["O", "4b", 0.25, 0.0118, 0.0765], ["O", "4b", 0.25, 0.1895, 0.2596], ["O", "4b", 0.25, 0.2524, 0.6741], ["O", "4b", 0.25, 0.3235, 0.304], ["O", "8c", 0.0009, 0.3299, 0.3355], ["O", "8c", 0.0309, 0.1879, 0.3674], ["O", "8c", 0.0351, 0.0866, 0.5076], ["O", "8c", 0.0869, 0.0568, 0.9928], ["O", "8c", 0.1066, 0.4738, 0.8332], ["O", "8c", 0.1122, 0.4522, 0.3743], ["O", "8c", 0.1614, 0.3472, 0.732], ["O", "8c", 0.1646, 0.1575, 0.6779]], "relaxed_in": "r²SCAN", "starting_structure": "a calculated one from the Materials Project"}, "values": {"r²SCAN_gap_without_the_coupling_eV": 5.4, "r²SCAN_gap_with_the_coupling_eV": 5.4, "valence_top_at": "near k = (0, 0.11, 0.44)", "conduction_bottom_at": "Γ", "valence_spin_splitting_meV": 1, "conduction_spin_splitting_meV": 0, "conduction_spin_splitting_coefficient_α_eV_Å": "under 0.05"}, "ground_state": {"method": "r²SCAN", "program": "dft", "energy_above_hull_meV_per_atom": 0, "magnetic_order": "none"}, "notes_on_the_results": {"notes": ["Without the coupling, neither edge is a threefold level that lies clear of the other bands, so no split-off energy is given.", "Spins at the valence edge: the band's two branches lie within 1 meV of each other. The edge lies 0.121 Å⁻¹ from the zone-boundary point k = (0, 0.5, 0.5), where time reversal makes them meet, and 2.3 meV higher than the band there. That is more than the splitting, so the edge has been moved by something else, and no linear coefficient describes it.", "Spins at the conduction edge: the band's two branches lie within 1 meV of each other. Near Γ they have no splitting that is linear in k, or one with a coefficient under 0.05 eV Å."]}, "run_times": {"this_property": ["r²SCAN+SOC single point with band energies (66 atoms, 10 k-points, with a search for the band edges over many further k-points): 11 min on 16 vCPUs (Intel Xeon)."]}}